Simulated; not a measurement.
{"material": "amorphous Hf₅₇Al₄₃ oxynitride with 50% N", "nominal_atomic_percent": {"Al": 17.71, "Hf": 23.48, "N": 29.41, "O": 29.41}, "how_its_cells_were_made": "The learned potential PET-MAD-S 1.6 cooled 6 melts of about 102 atoms (starting temperature 4000 to 4500 K) at 88 to 99 K/ps, with its pressure corrected to DFT's, to 45% of their starting temperature, and then to 300 K in a few ps. VASP, in r²SCAN+rVV10 without spin, then relaxed each glass's atoms and volume at 0 K. Springs kept the hot anions from pairing. So fast a quench leaves more disorder than a real glass has, and the composition may really crystallise or unmix.", "cell": "Number 4 of 6. One cell's values scatter about the glass's.", "atoms_in_the_cell": {"Al": 18, "Hf": 24, "N": 30, "O": 30}, "structure": {"method": "A learned potential's quench, last relaxed in r²SCAN+rVV10 by our DFT code.", "cubic_cell_side_angstrom": 10.875, "positions_angstrom": {"Al": [[3.17, 4.65, 9.35], [6.05, 5.7, 2.96], [6.59, 5.61, 7.71], [2.52, 5.28, 6.2], [10.5, 5.79, 10.55], [8.87, 1.8, 3.95], [10.4, 3.8, 2.37], [8.52, 7.33, 2.06], [7.76, 6.87, 5.11], [3.07, 10.03, 0.45], [1.1, 1.26, 3.41], [0.06, 0.0, 10.09], [8.46, 7.39, 9.76], [5.22, 0.82, 1.37], [0.82, 8.37, 9.44], [4.61, 4.83, 0.65], [7.51, 10.18, 5.18], [8.26, 4.04, 8.95]], "Hf": [[10.25, 9.93, 4.34], [0.04, 6.85, 4.54], [2.97, 2.37, 6.74], [5.79, 2.54, 9.03], [0.68, 8.7, 1.73], [5.14, 7.64, 6.18], [7.97, 0.01, 9.64], [6.34, 3.58, 5.63], [8.19, 10.31, 1.7], [5.33, 8.62, 1.67], [0.21, 3.46, 5.59], [9.37, 8.74, 7.47], [4.3, 0.24, 4.36], [7.19, 2.89, 1.32], [3.73, 3.25, 3.71], [10.47, 0.7, 7.17], [5.03, 0.09, 7.38], [10.09, 5.83, 7.66], [0.29, 3.11, 9.2], [2.32, 2.33, 0.85], [2.07, 5.81, 1.29], [4.04, 7.76, 9.27], [3.14, 7.72, 3.75], [2.44, 9.1, 6.55]], "N": [[2.23, 3.73, 5.13], [9.62, 10.19, 0.29], [0.81, 8.68, 5.3], [6.63, 3.76, 7.72], [9.87, 8.22, 3.07], [3.49, 6.07, 10.55], [4.49, 9.01, 10.75], [10.21, 7.4, 8.97], [3.3, 6.81, 5.67], [8.84, 2.84, 2.41], [6.55, 0.73, 8.46], [6.46, 5.88, 5.9], [3.63, 0.87, 0.49], [7.28, 8.5, 1.46], [10.68, 1.51, 4.78], [2.92, 1.38, 3.33], [4.67, 2.29, 5.45], [9.1, 10.33, 6.2], [0.23, 9.97, 8.28], [9.34, 7.05, 6.03], [3.88, 9.2, 4.91], [3.23, 4.13, 1.78], [6.96, 0.69, 0.62], [4.71, 6.94, 2.7], [7.94, 8.97, 8.89], [8.07, 5.89, 8.71], [8.38, 0.0, 3.69], [4.45, 9.04, 7.58], [0.92, 2.35, 7.31], [1.42, 6.94, 2.88]], "O": [[0.75, 2.51, 2.24], [9.65, 4.14, 10.12], [0.75, 1.55, 10.51], [5.23, 6.61, 8.13], [5.46, 4.4, 3.95], [0.86, 7.26, 0.17], [2.72, 9.09, 2.01], [7.98, 2.68, 5.16], [0.28, 4.9, 1.15], [10.5, 4.69, 3.95], [6.95, 8.47, 5.24], [6.01, 0.05, 5.62], [9.63, 3.84, 7.52], [6.23, 4.85, 1.38], [5.53, 2.27, 2.32], [5.24, 10.41, 2.65], [9.06, 6.67, 0.47], [2.11, 3.48, 10.08], [2.21, 7.98, 8.43], [7.37, 3.09, 10.2], [9.57, 1.24, 8.89], [2.91, 0.27, 6.34], [4.06, 1.71, 8.28], [4.64, 3.81, 10.1], [0.72, 5.19, 9.04], [0.74, 5.59, 6.23], [7.7, 6.34, 3.35], [0.56, 10.53, 2.82], [3.19, 4.4, 7.6], [1.41, 9.7, 10.68]]}}, "density": {"method": "The volume that VASP's r²SCAN+rVV10 gave after the learned potential's quench.", "known_error": "It was 4% from the measured density (root mean square) in 45 oxide glasses and dense films.", "g_per_cm3": 7.32}, "thermal_conductivity": {"method": "Calculated by the harmonic theory of Allen and Feldman, in r²SCAN+rVV10 without spin, by our plane-wave PAW DFT code. That relaxed the cell's atoms again at its volume, to 0.003 eV/Å, and found its force constants by perturbation theory, at 500 eV and Γ. They were interpolated to 4×4×4 wavevectors, with the long-ranged forces of the Born charges. A mode's diffusivity sums its couplings to the others by the heat flux, and we gave that sum's delta function a Gaussian's standard deviation of 1.3 meV, which is four spacings of the lower half of the modes. The modes have Bose–Einstein statistics, and the structure is frozen at every temperature. Anharmonicity, the long free paths of sound waves, any electrons' heat and a film's interfaces are left out.", "known_error": "It usually reads low, and it failed its check on films. For about 55 bulk oxide glasses at room temperature, it gave a median 0.8 of the measured value, and 0.65 to 1.1 for eight in ten. About a quarter of those were measured as diffusivities, which we multiplied by our own heat capacities. For 19 oxide and nitride films the median was 0.8 too, but that range was 0.5 to 1.6, and it predicted the changes between one laboratory's films no better than assuming none. In–Zn and In–Ga–Zn oxides read 0.45 to 0.75, and no oxide of Hf or Zr could be checked. Other temperatures are nearly unchecked, and the cold values can be much lower still, as Si₃N₄'s was at 100 K.", "cautions": ["Some of these results are doubtful; see the notes after them."], "at_300_k_w_per_m_k": 0.75, "along_x_y_and_z_at_300_k_w_per_m_k": [0.738, 0.752, 0.76], "by_temperature_w_per_m_k": {"100 K": 0.354, "150 K": 0.49, "200 K": 0.6, "250 K": 0.685, "300 K": 0.75, "400 K": 0.835, "500 K": 0.885, "600 K": 0.915}, "notes_on_the_results": {"cautions": ["In this cell, some interpolated modes away from Γ are imaginary, and are left out.", "In this cell, halving or doubling the Gaussian changes the value at 100 K by 11%."]}}, "dielectric_response": {"method": "Perturbation theory in r²SCAN+rVV10 by our DFT code, on a shifted 2×2×2 mesh, with the ions' part from the harmonic modes at Γ. One soft mode can dominate that part in a cell.", "known_error": "These weren't themselves checked against measurements. In 356 oxide cells both constants were a median 2% above those of a method in VASP, whose static constant erred by about 25% against measured oxides. That one was 1.6 to 1.8 times too high for five of nine films with much La or Zr, and only 0.4 to 0.6 of the four highest measured constants, those of Nb₂O₅, SrTa₂O₆, LaLuO₃ and a bismuth borate.", "electronic_dielectric_constant": 4.88, "static_dielectric_constant": 18.1, "mean_born_charges_e": {"Al": 2.9, "Hf": 4.52, "N": -2.97, "O": -2.38}}, "run_times": ["r²SCAN+rVV10 relaxation, perturbation theory with a field and Allen–Feldman sums in our DFT code (102 atoms): 717 s on 16 vCPUs (AMD EPYC)."]}